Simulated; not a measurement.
{"formula": "Zn2SiO4", "space_group": "R-3", "property": "band gap under pressure", "method": {"name": "r²SCAN, from cells of slightly less and more volume with the shape and atoms relaxed, at 0 K", "program": "dft", "known_error": "In our tests of r²SCAN on nine mostly stiff crystals without moments, the gap's dE/d ln V was on average 1.0 eV from the measured one and its dE/dP 7 meV per GPa, though a soft crystal's error per GPa can be many times that."}, "notes": ["The remaining notes are on the crystal's structure and ground state.", "The gap in r²SCAN is typically 20 to 30% too narrow, by our tests."], "structure": {"cell": {"a": 13.944, "c": 9.288}, "sites": [["Zn", "18f", 0.0171, 0.2095, 0.0844], ["Zn", "18f", 0.0222, 0.2144, 0.4184], ["Si", "18f", 0.0155, 0.2114, 0.7504], ["O", "18f", 0.0035, 0.3219, 0.7488], ["O", "18f", 0.0771, 0.2058, 0.8965], ["O", "18f", 0.0821, 0.208, 0.6068], ["O", "18f", 0.1049, 0.2153, 0.2501]], "relaxed_in": "r²SCAN", "starting_structure": "a measured one from the Crystallography Open Database"}, "values": {"gap_slope_with_pressure_meV_per_GPa": 33.1, "gap_slope_with_log_volume_eV": -4.54, "least_direct_gap_slope_with_log_volume_eV": -4.54, "hydrostatic_bulk_modulus_GPa": 137}, "ground_state": {"method": "r²SCAN", "program": "dft", "energy_above_hull_meV_per_atom": 0, "band_gap_eV": 3.49, "magnetic_order": "none"}, "notes_on_the_results": {"notes": ["With 2% less and more volume (steps of 0.02 in ln V), and the shape and atoms relaxed, the pressure changes by +2.83 and −2.65 GPa, which is a bulk modulus of 137 GPa. Each 1% of volume changes a by 0.37% and c by 0.26%.", "The r²SCAN gap changes by +89 meV when squeezed and by −93 meV when stretched, so dE/d ln V is −4.54 eV and dE/dP is 33.1 meV per GPa.", "The gap stays direct, so the least direct gap has nearly the same slope."]}, "run_times": {"this_property": ["r²SCAN relaxation in a fixed cell, 5 runs (42 atoms, 100 k-points): from 64 s (5 steps) to 1.9 min (3 steps) on 16 vCPUs, summing to 7.2 min.", "r²SCAN single point with band energies, 3 runs (42 atoms, 3×3×3 k-mesh): from 9 s (bands at 10 k-points) to 25 s (bands at 28 k-points) on 16 vCPUs, summing to 47 s.", "Together these used 2.1 vCPU-hours."]}}